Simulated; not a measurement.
{"subject": "Segregation of Bi to the coincidence interface of Cu(001) with TiN(001)", "series": ["Guests at the coincidence interface of Cu(001) with TiN(001), in which the guest changes", "Bi at the interfaces of Cu (fcc), in which the other material or the faces that meet changes"], "method": "Plane-wave PAW r²SCAN, at a cutoff of 510 eV, with no spin–orbit coupling, zero-point energy or entropy. The periodic cell has 177 sites and one guest for every 0.83 nm² of the interface, 9.1 Å from its images. Its size is fixed, and its second interface, whose atoms are held, is 15.0 Å away across the Cu. The learned potential PET-MAD proposed forms at the interface from 29 starts. r²SCAN relaxed 7 of those forms, mostly the likeliest to be lowest. The perfect crystal, in a cell of 108 sites, was searched likewise. The starts had the guest both on sites and in holes, and an atom that it replaces goes to the perfect crystal. A guest beside a vacancy wasn't tried, and a large one may lie lower there. Nor was it tried on the sites of the TiN or inside that, where it may lie lower. Relaxations ran to 0.015 eV/Å, looser than the program's default, on 5 k-points with a Gaussian smearing of 0.25 eV. Each energy is a single point on 30 k-points, at a smearing of 0.15 eV, with a search for lower electronic states, extrapolated to no smearing. In those the program solves a few k-points and interpolates to the rest, which isn't its default, and the search's trials take a coarser mesh. The other cells' meshes are about as dense. The other methods are such single points on r²SCAN's lowest structures, scaled to their own volume of Cu: PBEsol (480 eV, lengths × 0.9964) and RPBE (480 eV, lengths × 1.0269). Neighbours are an element's atoms up to 1.25 times as far as its nearest. A segregation energy is a form's energy less that of the guest's lowest form in the perfect crystal, so a negative one means that the interface binds it. Whether the guest would dissolve or precipitate isn't tested.", "known_errors": "In our tests on 6 cases at interfaces, twice the area moved the lowest segregation energy by 0.04 eV on average (8% of the mean size, and at most 0.11 eV), and the change in the work of separation by 0.07 eV on average (8% of the mean size, and at most 0.18 eV). Harder searches on other potentials found a form over 0.05 eV lower, in the bulk or at the interface, in none of 20 random cases, and on the faces in 4 of 20. None of those tests had a compound wire or SiO2. ", "lab_check": "Too few measurements could be compared to pass or fail our segregation energies at interfaces. Against the only one, a loosely measured enthalpy at Al's interface with Al₂O₃, r²SCAN bound the guest too weakly, by 57% of the measured size.", "clean_interface": {"method": "r²SCAN", "surface_cells_of_wire_and_partner": [13, 9], "angle_between_their_shortest_lattice_vectors_deg": 33.7, "wire_strain_percent": 0, "partner_principal_strains_percent": [1.5, 1.5], "wire_thickness_A": 15.0, "partner_thickness_A": 8.6, "wire_atoms_in_a_full_layer": 13, "wire_atoms_added_at_the_interface": 1, "wires_outer_layers": [{"atoms": 14, "spacing_from_the_partners_first_layer_A": 2.32}], "pairs_across_the_interface": {"Cu-N": {"shortest_A": 1.99, "within_2.44_A": {"pairs_per_nm2": 7.2, "mean_A": 2.01}}, "Cu-Ti": {"shortest_A": 2.67, "within_3.5_A": {"pairs_per_nm2": 45.7, "mean_A": 2.96}}}, "work_of_separation_J_m2": 1.44, "parted_face": "The faces keep the interface's own arrangement or number of atoms, so they aren't both perfect.", "work_of_adhesion_against_a_perfect_face_J_m2": 1.32, "work_of_parting_one_layer_within_the_wire_J_m2": 2.85, "found_by": "learned potentials' searches over translations and the number of the wire's atoms, with the lowest forms relaxed in r²SCAN. The orientation and termination were chosen, and the interface was kept sharp."}, "in_the_perfect_crystal": [{"form": "in place of Cu", "r²SCAN": {"site_without_the_guest": {"neighbours": "12 Cu at a mean 2.53 Å", "Voronoi_volume_A3": 11.4}, "guest_to_neighbours_A": {"Cu": [2.67, 2.67, 2.67, 2.67, 2.67, 2.67, 2.67, 2.67, 2.67, 2.67, 2.67, 2.67]}, "guest_Voronoi_volume_A3": 13.4, "largest_move_of_the_host_A": 0.14, "guest_Bader_charge_e": 0.14}}], "at_the_interface": [{"form": "in place of Cu, 2.6 Å from the plane (the roomiest site)", "such_places_per_nm2": 2.41, "r²SCAN": {"site_without_the_guest": {"neighbours": "13 Cu at a mean 2.70 Å", "Voronoi_volume_A3": 13.3}, "guest_to_neighbours_A": {"Cu": [2.67, 2.69, 2.73, 2.73, 2.76, 2.78, 2.79, 2.83, 2.88, 2.91, 2.92, 3.13, 3.15]}, "guest_Voronoi_volume_A3": 15.7, "largest_move_of_the_host_A": 0.4, "guest_Bader_charge_e": 0.18, "segregation_energy_eV": -1.29}}, {"form": "in place of Cu, 1.3 Å from the plane", "such_places_per_nm2": 2.41, "r²SCAN": {"site_without_the_guest": {"neighbours": "8 Cu at a mean 2.52 Å, 1 N at a mean 2.57 Å and 3 Ti at a mean 3.12 Å", "Voronoi_volume_A3": 12.7}, "guest_off_that_site_A": 0.31, "guest_to_neighbours_A": {"Cu": [2.59, 2.6, 2.65, 2.65, 2.71, 2.84, 2.88, 3.01, 3.18], "Ti": [2.84, 3.3], "N": [2.91, 3.29]}, "guest_Voronoi_volume_A3": 16.1, "largest_move_of_the_host_A": 0.73, "guest_Bader_charge_e": -0.03, "segregation_energy_eV": -1.09}}, {"form": "in place of Cu, 2.5 Å from the plane", "such_places_per_nm2": 2.41, "r²SCAN": {"site_without_the_guest": {"neighbours": "11 Cu at a mean 2.50 Å", "Voronoi_volume_A3": 11.5}, "guest_off_that_site_A": 0.93, "guest_to_neighbours_A": {"Cu": [2.6, 2.64, 2.68, 2.73, 2.76, 2.83, 2.85, 2.9, 2.92, 2.93, 2.98, 3.24, 3.24]}, "guest_Voronoi_volume_A3": 16.0, "largest_move_of_the_host_A": 1.47, "guest_Bader_charge_e": 0.16, "segregation_energy_eV": -1.08}}, {"form": "in place of Cu, 2.5 Å from the plane", "such_places_per_nm2": 2.41, "r²SCAN": {"site_without_the_guest": {"neighbours": "12 Cu at a mean 2.56 Å", "Voronoi_volume_A3": 12.0}, "guest_off_that_site_A": 0.67, "guest_to_neighbours_A": {"Cu": [2.66, 2.68, 2.7, 2.73, 2.75, 2.75, 2.82, 2.85, 2.89, 2.92, 2.96, 3.11, 3.23]}, "guest_Voronoi_volume_A3": 15.8, "largest_move_of_the_host_A": 1.14, "guest_Bader_charge_e": 0.19, "segregation_energy_eV": -1.04}}, {"form": "in place of Cu, 1.4 Å from the plane", "such_places_per_nm2": 2.41, "r²SCAN": {"site_without_the_guest": {"neighbours": "9 Cu at a mean 2.54 Å, 1 Ti at a mean 2.67 Å and 4 N at a mean 3.41 Å", "Voronoi_volume_A3": 12.7}, "guest_to_neighbours_A": {"Cu": [2.55, 2.58, 2.65, 2.74, 2.75, 2.76, 2.78, 2.83, 2.84], "Ti": [2.81], "N": [3.06, 3.29, 3.63]}, "guest_Voronoi_volume_A3": 15.5, "largest_move_of_the_host_A": 0.38, "guest_Bader_charge_e": -0.07, "segregation_energy_eV": -1.02}}, {"form": "in place of Cu, 3.0 Å from the plane", "such_places_per_nm2": 2.41, "r²SCAN": {"site_without_the_guest": {"neighbours": "12 Cu at a mean 2.55 Å", "Voronoi_volume_A3": 11.7}, "guest_off_that_site_A": 0.55, "guest_to_neighbours_A": {"Cu": [2.54, 2.64, 2.66, 2.75, 2.75, 2.79, 2.89, 2.91, 2.92, 2.96, 3.02, 3.13, 3.18]}, "guest_Voronoi_volume_A3": 15.9, "largest_move_of_the_host_A": 0.92, "guest_Bader_charge_e": 0.14, "segregation_energy_eV": -0.85}}, {"form": "in place of Cu, 3.1 Å from the plane (the tightest site)", "such_places_per_nm2": 2.41, "r²SCAN": {"site_without_the_guest": {"neighbours": "11 Cu at a mean 2.51 Å", "Voronoi_volume_A3": 11.5}, "guest_to_neighbours_A": {"Cu": [2.47, 2.7, 2.71, 2.71, 2.72, 2.73, 2.75, 2.8, 2.82, 2.92]}, "guest_Voronoi_volume_A3": 15.3, "largest_move_of_the_host_A": 0.87, "guest_Bader_charge_e": 0.17, "segregation_energy_eV": -0.7}}], "lowest_form": {"segregation_energy_eV": {"r²SCAN": -1.29, "PBEsol": -1.34, "RPBE": -1.26}, "agreement": "The methods agree on the sign. In r²SCAN, PBEsol and RPBE the interface binds the guest. They span 0.08 eV, or 6% of the largest."}, "structure": {"about": "The lowest form at the interface, relaxed in r²SCAN, in Å, from the guest outwards. The interface is normal to z.", "cell": [[-7.585, 5.057, 0.0], [-5.057, -7.585, 0.0], [3.792, -2.528, 23.66]], "atoms": "Bi 0.00 0.00 0.00; Cu 0.06 -2.59 -0.62; Cu -1.24 1.80 1.57; Cu 2.63 0.27 -0.64; Cu -2.66 0.20 -0.60; Cu 1.33 2.16 1.09; Cu 0.40 -2.07 1.81; Cu 2.14 -0.16 1.78; Cu -2.08 -0.82 1.74; Cu 0.02 2.75 -0.86; Cu -1.27 -1.10 -2.38; Cu 1.30 -1.10 -2.37; Cu -1.32 1.44 -2.44; Cu 1.29 1.44 -2.48; Cu 2.52 -2.18 -0.19; Cu -2.58 -2.30 -0.49; Ti -0.06 -0.15 3.72; Cu -2.51 2.70 -0.52; Cu 2.59 2.80 -0.79; Cu -1.29 -3.69 1.12; N -0.50 1.88 3.64; Cu -0.01 0.18 -4.19; Cu 3.77 1.48 1.10; Cu -3.76 1.37 1.26; Cu -0.77 4.03 0.94; N 2.04 0.21 3.72; N -2.15 -0.64 3.72; N 0.37 -2.32 3.74; Cu 1.33 -4.14 1.08; Cu -1.25 -3.58 -2.48; Cu 1.25 -3.57 -2.52; Cu -4.35 -0.96 0.94; Cu 3.78 -1.07 -2.35; Cu -3.75 -1.02 -2.49; Ti 1.70 2.33 3.68; Cu -3.78 1.55 -2.43; Cu 3.81 1.43 -2.48; Ti -2.63 1.47 3.73; Cu 0.00 -2.30 -4.23; Cu -1.34 3.98 -2.47; Ti 2.50 -1.97 3.72; Cu 2.51 0.17 -4.22; Cu 4.45 -1.25 1.66; Cu 1.30 4.03 -2.50; Cu -2.52 0.21 -4.23; Ti -1.72 -2.77 3.74; Cu -0.02 2.72 -4.20; Cu -3.59 -3.08 1.75; Cu 0.00 -5.01 -0.70; Cu 5.11 0.13 -0.51; Cu -5.10 0.32 -0.87; Cu 0.00 5.31 -0.88; Cu 2.53 -2.31 -4.22; Cu -2.52 -2.31 -4.24; Ti -0.90 3.97 3.65; Ti 4.15 0.66 3.73; Cu 2.53 2.73 -4.24; Cu -2.56 2.74 -4.24; Ti -4.29 -1.01 3.66; N -0.05 -0.21 5.74; Ti 0.75 -4.43 3.70; N 1.22 4.42 3.71; N 3.74 2.74 3.74; N 4.56 -1.47 3.70; Ti -0.46 1.91 5.78; Ti 2.05 0.21 5.78; N 2.90 -4.00 3.70; Ti -2.17 -0.64 5.78; Cu 1.25 -1.05 -6.01; Cu -1.27 -1.05 -6.01; Ti 0.38 -2.31 5.79; Cu 1.24 1.46 -5.99; Cu -1.27 1.47 -6.00; Cu 6.06 1.08 1.74; N 1.63 2.32 5.75; Cu -0.02 -4.85 -4.26; N -2.58 1.47 5.75; N 2.48 -1.90 5.75; Cu -5.05 0.22 -4.23; N -1.74 -2.74 5.77; Cu -0.01 5.26 -4.24; Cu -6.35 -1.07 -2.52; N -0.89 4.00 5.72; Cu 1.25 -3.57 -6.00; Cu -1.28 -3.58 -6.01; N 4.16 0.63 5.77; Cu -3.81 -1.05 -6.00; Cu -2.56 5.24 -4.25; N -4.27 -1.06 5.73; Cu 3.77 1.46 -6.01; Cu -3.81 1.47 -6.01; Cu 1.25 3.99 -5.99; Cu -1.28 3.98 -5.99; N 0.79 -4.43 5.76; N 6.26 1.05 3.71; Ti 1.20 4.42 5.78; Ti 3.74 2.74 5.83; Ti 4.59 -1.47 5.78; Ti 2.88 -4.02 5.80; Cu -0.03 0.20 -7.79; Ti -0.05 -0.20 7.86; N -0.47 1.89 7.89; Cu -0.02 -2.32 -7.79; N 2.06 0.21 7.90; Cu -3.82 4.00 -6.02; Cu 2.49 0.21 -7.79; Cu -2.54 0.21 -7.79; N -2.16 -0.64 7.89; Cu -0.01 2.74 -7.77; N 0.37 -2.32 7.91; Ti 1.64 2.32 7.89; Ti -2.57 1.47 7.86; Ti 2.49 -1.91 7.86; Cu -2.56 -2.31 -7.76; Ti -1.73 -2.75 7.89; Ti 6.28 1.04 5.78; Cu 2.50 2.72 -7.77; Cu -2.56 2.73 -7.78; Cu -6.34 -1.06 -6.00; Ti -0.88 3.99 7.86; Ti 4.17 0.64 7.89; Ti -4.27 -1.05 7.87; Ti 0.79 -4.43 7.89; N 1.22 4.42 7.89; Cu -0.03 -4.84 -7.77; N 3.75 2.74 7.94; N 4.59 -1.47 7.89; Cu -5.09 0.20 -7.76; N 2.90 -4.01 7.90; Cu -0.02 5.26 -7.77; Cu 1.23 -1.06 -9.56; Cu -5.08 2.74 -7.79; Cu -2.55 5.25 -7.76; Cu -1.32 -1.08 -9.58; Cu -1.26 1.50 -9.54; Cu 1.20 1.49 -9.58; N -0.04 -0.21 9.93; Ti -0.47 1.85 9.93; N 6.27 1.05 7.89; Ti 2.06 0.16 9.94; Ti -2.20 -0.63 9.93; Ti 0.38 -2.27 9.94; Cu -1.32 -3.56 -9.53; Cu -3.83 -1.03 -9.54; Cu 3.78 1.44 -9.54; Cu -3.86 1.45 -9.54; N 1.62 2.33 10.01; N 2.49 -1.90 9.93; Cu -1.29 3.97 -9.54; Cu 1.26 4.00 -9.54; N -1.71 -2.72 10.02; N 4.15 0.61 10.02; Ti 1.18 4.43 9.93; N 0.82 -4.45 10.01; Ti 3.75 2.74 9.97; Ti 4.64 -1.48 9.93; Cu -3.81 4.02 -9.58; Ti 2.91 -3.97 9.93; Cu -0.07 0.21 -11.29; Cu -2.59 0.24 -11.21; Cu -0.05 -2.34 -11.28; Cu -6.38 -1.06 -9.54; Cu 2.49 0.23 -11.28; Cu -6.33 1.46 -9.58; N 5.01 -3.58 9.89; Cu -2.56 2.70 -11.21; Cu 2.52 2.75 -11.21; Ti 6.32 1.04 9.93; Cu 0.05 2.82 -11.55; N 6.69 -1.06 9.94; Cu -2.65 -2.23 -11.55; N 3.34 -6.11 9.94; Cu -0.04 5.26 -11.10; Cu -5.19 0.12 -11.55; Cu -5.08 2.73 -11.29; Cu -2.49 5.18 -11.55; Cu -7.67 0.19 -11.21"}, "run_times": ["relaxations with the learned potential PET-MAD, which propose the guest's sites, 2 runs (108 to 177 atoms): 131 to 288 s each on 16 vCPUs (AMD EPYC, Intel Xeon).", "r²SCAN relaxation, 4 runs (108 to 109 atoms): 95 to 650 s each on 8 vCPUs (AMD EPYC, Intel Xeon).", "r²SCAN single point, with a search for lower electronic states, in the DFT code (108 atoms): 36 s on one H200.", "r²SCAN single point, with a search for lower electronic states, in the DFT code, 2 runs (108 to 177 atoms): 1,172 to 1,613 s each on 16 vCPUs (AMD EPYC, AMD EPYC 9755).", "PBEsol stresses of the perfect crystal, for its lattice, in the DFT code (1 atoms): 4 s on 16 vCPUs (AMD EPYC).", "PBEsol single point, with a search for lower electronic states, in the DFT code (108 atoms): 527 s on 16 vCPUs (Intel Xeon).", "PBEsol single point, with a search for lower electronic states, in the DFT code, 2 runs (108 to 177 atoms): 22 to 45 s each on one H200.", "RPBE stresses of the perfect crystal, for its lattice, in the DFT code (1 atoms): 5 s on 16 vCPUs (AMD EPYC).", "RPBE single point, with a search for lower electronic states, in the DFT code (108 atoms): 251 s on 16 vCPUs (Intel Xeon).", "RPBE single point, with a search for lower electronic states, in the DFT code, 2 runs (108 to 177 atoms): 30 to 44 s each on one H100.", "r²SCAN relaxation, 12 runs (177 atoms): 248 to 816 s each on 16 vCPUs (AMD EPYC, AMD EPYC 9755, Intel Xeon, Intel Xeon 6975P-C).", "r²SCAN relaxation, 2 runs (177 atoms): 18 to 22 s each on one H100.", "r²SCAN single point, with a search for lower electronic states, in the DFT code, 7 runs (177 atoms): 94 to 103 s each on one H100.", "PBEsol single point, with a search for lower electronic states, in the DFT code (177 atoms): 48 s on one H100.", "RPBE single point, with a search for lower electronic states, in the DFT code (177 atoms): 39 s on one H200."]}